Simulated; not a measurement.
{"formula": "Tm3B5O12", "space_group": "Pmna", "property": "point defect", "of": {"defect": "Si on B's site", "site": ["B", "4h", 0, 0.4626, 0.8506]}, "method": {"name": "r²SCAN supercell at one k-point, searched from several starting structures in PBEsol, corrected for its size, and set against HSE06's band edges", "program": "VASP 6.6.1, with our DFT code for the band edges and the permittivity, and pydefect 0.10.1 for the correction", "known_error": "Twenty donors' levels were 0.15 eV from measured ones on average, but the seven deeper than 0.1 eV were 0.4 off and the worst 1.4; formation energies were 0.5 eV off for Schottky and Frenkel pairs, nearly all in halides, and a like calculation of neutral oxygen vacancies was 0.8 eV off."}, "notes": ["Aligned by the mean electrostatic potential, HSE06's valence-band top lies 0.82 eV below r²SCAN's, and its conduction-band bottom 0.38 eV above r²SCAN's, whose gap is 5.97 eV with the supercell's settings. The 4f electrons of Tm are held in the core, so any band edge, level or trapping that they would bring is left out. Unless it is said below, a deep level stays put while those edges move, so its depth changes by that edge's shift.", "The remaining notes are on the crystal's structure and ground state.", "The measured crystal that matches it was made under high pressure, and may be only metastable at normal pressure.", "Tm is calculated as trivalent, with its 4f electrons held in the core, so their moment and levels are left out. Its PAW file is pslibrary's, regenerated with an added f projector that was set by agreement with VASP.", "The gap in r²SCAN is usually too narrow, but the 4f levels that are left out, above all Pr's and Tb's, can really lie inside a wide gap, and make the real one narrower still."], "caution": "Some of these results are doubtful; see the notes after them.", "structure": {"cell": {"a": 12.738, "b": 4.569, "c": 12.42}, "sites": [["Tm", "4e", 0.1323, 0, 0], ["Tm", "8i", 0.1354, -0.0019, 0.3065], ["B", "4f", 0.3384, 0.5, 0], ["B", "4h", 0, 0.4567, 0.6263], ["B", "4h", 0, 0.4626, 0.8506], ["B", "8i", 0.2019, 0.4678, 0.1509], ["O", "4g", 0.25, 0.3402, 0.25], ["O", "4h", 0, 0.2417, 0.9301], ["O", "4h", 0, 0.2399, 0.3602], ["O", "4h", 0, 0.3034, 0.7386], ["O", "8i", 0.095, 0.3392, 0.1452], ["O", "8i", 0.0959, 0.3346, 0.5743], ["O", "8i", 0.2042, 0.2212, 0.8483], ["O", "8i", 0.2332, 0.3085, 0.4356]], "relaxed_in": "r²SCAN", "starting_structure": "a measured one from the Crystallography Open Database"}, "values": {"host_band_gap_eV": 7.17, "stable_charges": null, "transition_levels": [{"charges": "+1/0", "above_valence_band_eV": null, "below_conduction_band_eV": null}, {"charges": "0/-1", "above_valence_band_eV": null, "below_conduction_band_eV": null}], "formation_energy_with_fermi_level_at_valence_band_top_eV": {"+1": -3.45, "0": null, "-1": 9.27}, "formation_energy_with_fermi_level_in_mid_gap_eV": 0.13, "growth_for_these_energies": {"favours_the_defect": "most", "chemical_potentials_from_elements_at_0_K_eV": {"Si": -0.65, "B": -0.18}, "in_equilibrium_with": ["the phases into which the crystal would decompose, in its place", "solid TmBO₃ (structure by analogy)", "solid B₆O from the Materials Project", "solid SiO₂ from the Materials Project"]}, "unpaired_electrons": {"+1": 0, "0": 1, "-1": 0}}, "ground_state": {"method": "r²SCAN", "program": "our DFT code", "energy_above_hull_meV_per_atom": 5, "magnetic_order_without_4f_moments": "none"}, "notes_on_the_results": {"notes": ["Charges from +1 to −1 were calculated, in a supercell of 160 atoms whose images lie 9.1 Å apart. There, at one mean-value k-point, away from Γ, VASP relaxed twelve defect structures with PBEsol, and then, with r²SCAN, the best at each charge that the defect held. A relaxation stops, often at its first step in the second functional, once it is predicted to gain under 4 meV more in the first or 8 meV in the second, and that gain is counted. One that runs out of steps may have up to 50 meV left. The size correction (after Kumagai and Oba) uses a static permittivity of 9.5 to 9.9 by axis. Of three sites it is on the one that is lowest at a charge of +1, by 0.78 and 1.12 eV in PBEsol. Its other charges were started only there, and on another site its levels may differ. Of the four sites that B has, only three were calculated.", "The charges' crossing (+1/−1) lies 6.36 eV above the valence-band top.", "At a charge of +1, it has 4 O at 1.57 to 1.65 Å, where B had 4 O at 1.41 to 1.57 Å. At a charge of −1, it has 4 O at 1.73 to 1.84 Å, where B had 4 O at 1.41 to 1.57 Å, and lies 0.4 Å off the site, and one O atom has moved 1.0 Å off its site. At a charge of 0 the defect has the localised electron. 29% of its orbital is on one B, with 27% on one Tm and 21% in all on three O nearby. The B's 4 bonds to O, of 1.42 to 1.54 Å, change by between −0.03 and +0.79 Å. The B moves 0.65 Å relative to those neighbours. A bond breaks between one B and one O, which part from 1.49 to 2.28 Å.", "These energies put the crystal 5 meV per atom above its competing phases of other formulas, which is within the functional's error, so it is taken as level with them, which narrows the chemical potentials' range or fixes them.", "The following capture's numbers are only for information, and aren't settled, since the energy of one of its two charges isn't. At a charge of 0 the defect can capture a hole from the valence-band top, which frees 6.34 eV. The atoms then move, by 3.1 amu^½ Å in mass-weighted distance, and give 3.20 eV to phonons, so the emission peaks at 3.14 eV. Of that relaxation, 0.33 eV is the correction for the cell's size, mostly for the ions' polarisation beyond it. The motion and its forces are only those within the cell. By the forces that set off that motion, the phonons' mean energy is 75 meV, and so the Huang–Rhys factor is 42. That makes the band 1.16 eV wide at half its height in the cold, and 1.22 eV at 300 K. The two states' parabolas cross 0.77 eV up, which is the classical barrier to capture without light. Any error in HSE06's gap passes into these energies.", "At a charge of 0 the electron is loosely trapped. In our tests such ones came out up to 1.1 eV deeper than in HSE06, so that charge's energy and levels aren't settled.", "These numbers aren't settled, and are only for information. The charges that came out stable are +1, 0 and −1. With the Fermi level at the valence-band top, the formation energy came out at 2.89 eV at a charge of 0. A localised carrier's energy is from an orbital of the distorted cell without it, and moves with its band edge from r²SCAN to HSE06. Counted from the valence-band top, the runs put the level (+1/0) at 6.34 eV and the level (0/−1) at 6.38 eV.", "O₂ is taken as no richer than at 1000 K and 1 bar, and all else is at 0 K. With the Fermi level less than 3.45 eV above the valence-band top its energy is below zero, so it would form until it had pushed the Fermi level back.", "Only the nearest neighbours are listed, so longer bonds may be left out. HSE06 often makes so wide a gap too narrow, by a few tenths of an eV or, in the widest, by over 2 eV, so levels may lie further from one edge or both than is given, and one just inside the true gap may be missed. The edges' error also passes into the formation energies of charged states, and of those with a shallow or localised carrier."]}, "run_times": {"this_property": ["Our DFT code, r²SCAN single point (80 atoms, 12 k-points): 53 s on 16 vCPUs (Intel Xeon).", "Our DFT code, HSE06 single point with band energies (80 atoms, 8 k-points, bands at 2 k-points): 10 min on 32 vCPUs (Intel Xeon).", "Our DFT code, r²SCAN single point with band energies (80 atoms, 32 k-points, bands at 4 k-points): 40 s on 16 vCPUs (Intel Xeon).", "Our DFT code, r²SCAN DFPT Γ-point phonons, permittivity and Born charges with their ground state (80 atoms, 12 k-points): 76 min on 16 vCPUs (Intel Xeon).", "pydefect, finite-size charge corrections, 22 runs: 2 to 12 s each on 4 vCPUs, summing to 89 s.", "Its runs, timed or not, include those on the perfect crystal, and any on an element, but not those behind its hull of competing phases."]}}